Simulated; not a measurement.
{"property": "migration barrier of a dopant or an impurity", "host": "Y3Al5O12", "host_structure": "garnet", "guest": "Mo", "defect": "interstitial Mo", "charge": 2, "unpaired_electrons": 2, "choice_of_charge": "A rough first look in r²SCAN tried the charges +6, +5, +4, +3 and +2. This one was taken as the lowest of those over part of the gap. It needn't be the stable one at a given Fermi level.", "definition": "The highest point of the lowest path that was found on which the guest can travel without end in at least one direction, counted from the defect's lowest form (a form is a relaxed local minimum), at a fixed charge and spin. As for diffusion in equilibrium, the path needn't pass through that form, though a guest that starts there has to get out of it first. The guest may take a host atom's site while that atom stays beside it (within 3.3 Å for the lowest form, unless the path has a lower one, and about 4.7 Å on the way, or 0.3 Å more in the larger cell). It leaves out the energy to form the defect, and any trapping at others.", "method": "Plane-wave PAW DFT in our DFT code, on the host's r²SCAN lattice, with the supercell fixed and all atoms free. Forms were relaxed from many starts and joined by climbing-image elastic bands, in r²SCAN at 420 eV, in 80 sites with one mean-value k-point. The search then went on from its low forms and hops in 320 sites with the Γ point. In all it took 269 relaxations and 227 bands in r²SCAN. r²SCAN's barrier is from single points on the deciding structures, at 520 eV with one mean-value k-point. HSE06's adds to each of those the change from r²SCAN to HSE06 in the 80-site cell, where both relaxed the forms and the bands. HSE06 had no search of its own. The number of unpaired electrons was held, and a path on which it changes could be lower. A charged cell has a uniform background, and no correction, which would nearly cancel in a barrier. There is no zero-point, thermal, spin–orbit or added dispersion term.", "known_errors": "Against measured barriers of interstitials, r²SCAN missed 13 in covalent semiconductors, mostly silicon, by 0.11 eV on average (at worst 0.75 too low); 5 of H, Li and He in TiO₂, SnO₂ and In₂O₃ by 0.42 eV on average (at worst 1.15 too low); and 10 loosely measured ones, most in nitrides, by 0.43 eV on average (at worst 1.15 too low). HSE06 did about as well. None was of a halogen or in HfO₂, ZrO₂ or Al₂O₃, and a measured barrier can include trapping or be along a harder direction. The search can miss a lower form or path. A second one, with other random starts and twice the effort, moved 3 of 97 barriers by over 0.1 eV. VASP, on the same structures, came within 0.02 eV of 18 r²SCAN barriers of closed-shell defects in hosts with a gap, on average, and 0.11 at worst.", "migration_barrier_eV": {"r2SCAN": 1.07, "HSE06": 1.1}, "r2SCAN_barrier_is_for_travel": "in all three dimensions", "directions": {"about": "These are r²SCAN's as relaxed, and those by extent count from form A. Directions and planes are in the conventional cell, and stand for their equivalents, which together may span more dimensions than one path does. All but the lowest had a lighter search, and so are upper bounds.", "r2SCAN_barriers_by_extent_of_travel_eV": {"in all three dimensions": 1.07}}, "path": {"about": "Structures and energies here are r²SCAN's as relaxed, before the final single points, and energies count from form A. A letter stands for all of a form's copies by symmetry, and a hop may be taken either way. Up to five of the lowest forms are listed, with those on the path. Other atoms than those named may lie well off their sites.", "forms": {"A": {"r2SCAN_energy_eV": 0.0, "is": "Mo between the sites. Nearest to the guest are 6 O at 1.98 to 2.28 Å and 1 Al at 2.39 Å."}, "B": {"r2SCAN_energy_eV": 0.33, "is": "Mo between the sites. Nearest to the guest are 6 O at 2.02 to 2.28 Å and 1 Al at 2.40 Å."}, "C": {"r2SCAN_energy_eV": 0.34, "is": "Mo between the sites. Nearest to the guest are 6 O at 2.04 to 2.25 Å."}, "D": {"r2SCAN_energy_eV": 0.39, "is": "Mo between the sites. Nearest to the guest are 2 O at 2.00 Å and 4 O at 2.27 to 2.29 Å."}, "E": {"r2SCAN_energy_eV": 0.43, "is": "Mo between the sites. Nearest to the guest are 6 O at 2.05 to 2.25 Å."}, "F": {"r2SCAN_energy_eV": 0.69, "is": "Mo between the sites, with a displaced Al atom 2.5 Å from it. Nearest to the guest are 4 O at 1.93 to 2.22 Å."}}, "hops": [{"hop": 1, "between": ["A", "C"], "largest_moves": "Al by 0.8 Å", "r2SCAN_energies_along_it_eV": [0.0, 0.19, 0.46, 0.36, 0.34]}, {"hop": 2, "between": ["A", "F"], "largest_moves": "Mo by 1.2 Å", "r2SCAN_energies_along_it_eV": [0.0, 0.54, 0.97, 0.85, 0.69]}, {"hop": 3, "between": ["B", "F"], "largest_moves": "Mo by 1.2 Å", "r2SCAN_energies_along_it_eV": [0.33, 0.7, 1.07, 0.9, 0.69], "is_the_highest": true, "its_moments_or_occupations_change_on_the_way": true}, {"hop": 4, "between": ["B", "E"], "largest_moves": "Al by 0.9 Å", "r2SCAN_energies_along_it_eV": [0.33, 0.5, 0.7, 0.53, 0.43]}, {"hop": 5, "between": ["A", "E"], "largest_moves": "Al by 1.1 Å", "r2SCAN_energies_along_it_eV": [0.0, 0.25, 0.76, 0.54, 0.43]}], "a_sequence_of_hops_that_repeats": [1, 1, 2, 3, 4, 5, 2, 3, 4, 5], "at_the_highest_saddle": "Nearest to the guest are 2 O at 1.87 to 2.06 Å and 2 O at 2.33 Å."}, "other_spins_with_energies_over_this_lowest_form": [{"unpaired_electrons": 0, "is_a_closed_shell": true, "lowest_form_eV": {"r2SCAN_in_the_smaller_cell": 0.28}, "top_of_its_path_eV": {"r2SCAN_in_the_smaller_cell": 1.44}}], "r2SCAN_as_relaxed_by_sites_in_the_supercell_eV": {"80": 0.97, "320": 1.07, "80, for the larger cell's form and saddle": 0.97}, "structures": {"about": "The cells are the host's r²SCAN ones. The atoms are those within 4.5 Å of the guest, in Å from it, as r²SCAN relaxed them. The saddle needn't lie beside the lowest form.", "space_group": "Ia-3d (230)", "conventional_cell_ang": [[12.009, 0.0, 0.0], [0.0, 12.009, 0.0], [0.0, 0.0, 12.009]], "supercell_ang": [[12.009, 12.009, 0.0], [12.009, -12.009, 0.0], [-12.009, 0.0, -12.009]], "lowest_form": ["Mo 0.00 0.00 0.00", "O -0.12 1.98 -0.02", "O 1.94 -0.54 0.71", "O -2.06 -0.29 -0.59", "O -0.22 -0.49 2.10", "O 0.16 0.34 -2.22", "O 0.20 -2.01 -1.05", "Al -1.00 -0.99 -1.93", "Al 1.39 0.28 2.20", "Y 2.14 -0.88 -1.78", "Al 0.59 2.27 -1.77", "Y 0.68 -2.50 1.41", "Al -2.57 -0.91 1.26", "O 2.35 1.56 -1.35", "O -1.80 -2.59 0.94", "Y -2.46 2.25 -0.24", "O -2.93 0.89 1.61", "O 1.34 1.93 2.58", "O -1.22 2.80 -2.15", "Y 0.58 3.63 1.29", "Al 3.71 -0.92 1.20", "O -2.15 -1.55 -3.04", "Al 3.58 2.14 -0.21", "O -1.82 3.38 1.67", "Al -2.37 2.12 2.78", "O 2.94 -0.26 3.05", "O 0.97 3.99 -1.15", "Al 0.59 -3.89 -1.71", "O 4.02 -1.48 -0.54", "O -2.75 -1.42 3.05", "O 3.04 -2.67 1.66", "O -1.15 1.55 3.92", "O 4.18 0.93 0.97", "O 1.19 -4.25 0.09", "Y -3.97 -0.84 -1.77", "O 0.99 -2.16 3.77", "O -3.64 1.54 -2.10", "O -4.26 -1.23 0.66", "O 1.18 2.50 -3.53"], "highest_saddle": ["Mo 0.00 0.00 0.00", "O 0.83 0.97 -1.37", "O 0.56 -1.69 1.04", "O -2.27 -0.16 0.50", "O 1.81 0.78 1.24", "O -1.22 -1.17 -1.62", "Al 2.18 -0.87 0.87", "O -1.10 2.28 0.37", "Al -1.77 1.18 1.59", "Al -1.91 -2.00 0.04", "O -0.51 0.54 2.67", "Y -1.89 1.30 -1.57", "Y 1.41 2.67 -0.04", "O 2.67 -1.63 -0.61", "Al -0.16 -1.84 -2.93", "Al 1.28 1.17 3.08", "Al 1.35 1.18 -3.08", "O -2.04 -2.49 1.82", "Y 1.32 -3.47 -0.07", "Y -0.18 -2.00 3.16", "O 0.96 -0.65 -3.59", "O -1.10 -3.62 -0.34", "O -0.52 1.78 -3.39", "O 0.95 2.92 2.43", "O 0.95 -3.09 -2.35", "O 1.65 -0.68 3.67", "O 3.13 0.52 -2.64", "O 1.71 2.97 -2.45", "O -3.56 -2.25 -0.61", "O 3.67 -1.25 1.83", "O -2.95 1.76 2.71", "O 3.73 2.35 -0.35", "Al -1.68 4.15 0.04", "O 1.77 -3.20 2.61", "O -2.07 3.58 -1.76"]}, "warnings_in_any_run_including_those_set_aside": {"cutoff_below_recommended": "The cutoff of 420 eV is below the recommended 500 eV.", "changed_orbitals": "An atom's p, d or f electrons moved to other orbitals or atoms between two SCF runs.", "changed_spin": "The magnetic moment of an atom or the cell changed by 0.3 Bohr magnetons between two SCF runs.", "neb_electronic_states": "The barrier may be based on energies from two different electronic states.", "neb_end_point": "The last end point is at least 0.676 eV higher than another geometry on the same side of the energy maximum, so the barrier from this end point is underestimated.", "barrier_in_doubt": "The path is highest at an end point, so it has no barrier, to the accuracy of force_tolerance."}, "run_times": ["a first look at one charge, with several r²SCAN relaxations side by side, in our DFT code (81 atoms): 261 s on 16 vCPUs (AMD EPYC).", "a stretch of the search, which is many r²SCAN relaxations and elastic bands, in our DFT code, 11 runs (81 to 321 atoms): 106 to 7,342 s each on 16 vCPUs (AMD EPYC).", "r²SCAN single point, in our DFT code, 7 runs (81 atoms): 11 to 15 s each on 16 vCPUs (AMD EPYC).", "r²SCAN single point, at the higher cutoff and on the finer mesh, in our DFT code, 5 runs (321 atoms): 183 to 224 s each on 16 vCPUs (AMD EPYC).", "relaxations in r²SCAN and then in HSE06, in our DFT code (81 atoms): 161 s on 16 vCPUs (AMD EPYC).", "elastic bands in r²SCAN and then in HSE06, with their ends' relaxations, in our DFT code, 4 runs (81 atoms): 808 to 1,227 s each on 16 vCPUs (AMD EPYC).", "HSE06 single point, in our DFT code (81 atoms): 72 s on 16 vCPUs (AMD EPYC)."]}